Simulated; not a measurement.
{"formula": "Rb2NaZn2F7", "space_group": "I4/mmm", "property": "refractive index and optical absorption", "method": {"name": "r²SCAN by independent particles, moved to HSE06's gap, without excitons, local fields, phonons or spin–orbit coupling", "program": "dft", "known_error": "In our tests on 54 crystals with direct gaps over 1.2 eV, it missed the refractive index measured below the gap by 3% on average, while Abbe numbers were about a quarter too high, and absorption near the edge was often only half the measured."}, "notes": ["The onsets rest on HSE06's gap, which is too narrow in such halides, and leave out excitons, which lower a real edge and so take back part of that error. In our tests on five, that gap lay from 1.5 eV under the measured edge of absorption to 0.3 above it.", "Coordinates of k are in the reciprocal axes of the conventional cell.", "The remaining notes are on the crystal's structure and ground state.", "The gap of a halide in r²SCAN is typically 25 to 35% too narrow, by our tests."], "values": {"refractive_index_at_long_wavelengths": 1.45, "electronic_permittivity": 2.11, "refractive_index_at_589_nm": 1.46, "birefringence_at_long_wavelengths": 0.0, "birefringence_at_589_nm": 0.0, "abbe_number": 95, "onset_of_direct_absorption_at_1_per_μm_eV": 8.12, "onset_above_band_gap_eV": 1.76, "onset_of_direct_absorption_at_10_per_μm_eV": 8.45, "direct_absorption_at_589_nm_per_μm": 0, "efficiency_of_an_ideal_solar_cell_0.5_μm_thick_by_direct_absorption_percent": 0.0}, "structure": {"cell": {"a": 4.065, "c": 21.558}, "sites": [["Rb", "4e", 0, 0, 0.1828], ["Na", "2a", 0, 0, 0], ["Zn", "4e", 0, 0, 0.4084], ["F", "2b", 0, 0, 0.5], ["F", "4e", 0, 0, 0.3148], ["F", "8g", 0, 0.5, 0.0878]], "relaxed_in": "r²SCAN", "starting_structure": "a calculated one from the Alexandria database"}, "ground_state": {"method": "r²SCAN", "program": "dft", "energy_above_hull_meV_per_atom": 51, "magnetic_order": "none"}, "notes_on_the_results": {"notes": ["Every transition is moved up by 1.72 eV, which makes the least direct gap 7.80 eV, as in HSE06. The band gap in HSE06 is 6.37 eV, and without phonons nothing is absorbed between the two.", "The transition across r²SCAN's least direct gap, at a point near k = (0.08, 0.01, 0), is forbidden or nearly so: its Kane energy 2|p|²/m is under 0.01 eV. The first transition at that point whose mean Kane energy is 1 eV or more lies 0.58 eV higher.", "Direct absorption that is under 1 per μm, but can still matter in a thick piece, begins at the least direct gap of 7.80 eV.", "The polarisations' onsets lie close together: their spread, from where one reaches 1 per μm to where all do, is 0.02 eV.", "Up to 15 eV, the mean ε₂, smoothed by 0.1 eV, has peaks of 1.1 at 10.4 eV, 1.3 at 11.6 eV and 1.4 at 14.0 eV."]}, "run_times": {"this_property": ["HSE06 single point with band energies (12 atoms, 49 k-points, bands at 6 k-points): 13 s on 16 vCPUs (Intel Xeon).", "r²SCAN single point with independent-particle optics (12 atoms, 100 k-points, 50-point k-mesh for the optics, 91 bands, k·p interpolation between the k-points): 52 s on 4 vCPUs (Intel Xeon).", "r²SCAN single point with independent-particle optics (12 atoms, 100 k-points, 1 k-point for the optics, 26 empty bands): 16 s on 4 vCPUs (Intel Xeon).", "Together these used 8.0 vCPU-minutes."]}}